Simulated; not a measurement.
{"material": "amorphous SiO₂/largely crystalline HfO₂ with an oxide layer of 75% B and 25% Hg", "family": "dipole layers between amorphous silica and largely crystalline hafnia", "design": {"dopant": "Hg", "codopant": "B", "share": 75}, "added_cations_1e14_per_cm2": {"B": 5.44, "Hg": 1.81}, "method": "Learned potentials made this structure. NEP89 quenched the two films, and PET-MAD relaxed them, and then, with every mass set to 25 u, melted the middle of the stack at 5000 K, held it at 3200 K for 4.5 ps, cooled it to 1400 K in 9 ps and then to 100 K, and relaxed it. r²SCAN at 500 eV (PAW, Γ point, dipole correction) then relaxed it for up to 12 steps, towards 0.12 eV/Å. Atoms tagged 0 stayed where the potentials put them, and those tagged 2 moved as one body. The undoped stacks' and crystalline oxides' values were calculated beforehand in the DFT code, with the same PAW files. A threshold shift is the vacuum step of a blank, which is the same stack with a layer of HfO₂, less this stack's.", "check_against_measurements": "This method missed its check: for six elements, differences between mean shifts were 0.32 V off, where 0.25 was allowed and predicting no change gives 0.44. That supports a large change's direction, and not its size. The other quantities are unchecked. No measured shift was compared for B. No measured shift was compared for Hg.", "limits": "There is no silicon channel, gate metal or fixed charge, and the layer was put at the interface by hand. The potentials have no explicit long-range electrostatics. PET-MAD's energies favour large dipoles more than r²SCAN's do, so it probably exaggerates differences between layers. The slab's free faces can set its gap. The melt's height is fixed by an assumed volume for each oxide, which the added thickness mostly repeats.", "note": "This is one small glass. Its step scatters from glass to glass by 0.6 to 1.2 V, depending on the layer, so only the mean of many is a prediction. A state's shares are as the DFT code divides it among the atoms, and another division would give other shares.", "zero_of_the_shifts": "The blank only adds HfO₂ to HfO₂, which should shift nothing, yet its vacuum step lies 0.26 ± 0.05 V from that of the stack with no layer, for an unknown cause. So the zero of these shifts is unsure by about that much, and those from the blank were mostly more negative than the measured ones.", "threshold_shift_of_all_cells_V": {"mean": -0.563, "standard_error": 0.1, "cells": 96, "mean_from_the_stack_with_no_layer": -0.303}, "r2SCAN": {"vacuum_step_hafnia_less_silica_eV": -0.803, "slab_gap_eV": 3.32, "highest_filled_state_shares": {"Si": 0.0, "O": 0.95, "Hf": 0.05, "B": 0.0, "Hg": 0.0}, "lowest_empty_state_shares": {"Si": 0.02, "O": 0.45, "Hf": 0.02, "B": 0.02, "Hg": 0.49}, "threshold_shift_V": 0.406, "largest_force_left_eV_per_angstrom": 0.09, "dopants": {"B": {"effective_coordination_number": 3.15, "oxygen_bond_angstrom": 1.386, "share_of_its_oxygens_on_Si": 0.18, "share_of_its_oxygens_on_Hf": 0.76}, "Hg": {"effective_coordination_number": 2.62, "oxygen_bond_angstrom": 2.091, "share_of_its_oxygens_on_Si": 0.5, "share_of_its_oxygens_on_Hf": 0.67}}, "Si_O_Si_bridges": 41, "oxygens_on_one_Si": 14, "O_O_bonds": 0}, "structure_from_the_learned_potentials": {"cell_angstrom": [10.5, 10.5, 30.0], "elements": "Si O O Si Si Si Si O O Si Si O Si O O O O O O Si O O Si O O O O Si O Si O Si O O O O O O Si O O O Si O Si O Si Si O Si O Si Si O O Si O O O O O O O Si O Si O O O O O O O O O O Hf O O O O O O Hf Hf O Hf Hf Hf Hf O Hf O O Hf Hf Hf O O O O O O Hf Hf O O O O O O O Hf O O Hf O O O O O Hf O Hf O O O O O O O Hf O Hf O Hf Hf O O O Hf O Hf Hf O O B O O B O B O B Hg O B O O O Hg O B", "tags": "1110011111001010100011011001101010001010101110000111001010011011011101011112112112111111121112112111212211211121221112212111221212211211211122111111111111111111111", "positions_angstrom": [[0.472, 1.185, 13.492], [3.396, 5.146, 13.047], [5.289, 6.307, 11.653], [3.596, 3.694, 6.748], [5.059, 10.08, 8.568], [7.521, 5.211, 17.276], [9.805, 4.015, 15.993], [0.288, 0.509, 12.075], [0.23, 2.769, 13.365], [3.678, 6.005, 11.704], [6.963, 6.134, 8.335], [6.933, 4.547, 8.626], [10.208, 9.743, 11.238], [4.485, 0.013, 5.357], [5.419, 4.392, 14.656], [4.47, 0.942, 7.872], [2.263, 8.099, 16.123], [0.477, 1.61, 8.015], [4.698, 9.013, 7.42], [1.615, 8.083, 7.207], [4.784, 2.902, 12.751], [10.006, 5.974, 9.542], [4.222, 6.594, 6.701], [10.178, 5.072, 12.087], [8.626, 3.95, 10.449], [10.227, 4.294, 7.357], [6.672, 10.283, 8.734], [5.046, 9.74, 11.498], [6.165, 2.999, 10.493], [5.058, 1.201, 6.354], [9.975, 4.88, 14.653], [3.952, 9.093, 5.956], [9.895, 10.384, 9.792], [4.401, 7.62, 5.42], [2.312, 8.982, 5.998], [0.42, 6.954, 7.134], [8.912, 9.134, 11.97], [8.428, 6.353, 7.633], [3.048, 3.758, 9.608], [5.656, 6.439, 7.443], [0.865, 8.601, 11.011], [4.059, 3.789, 8.295], [4.984, 2.267, 11.29], [3.565, 2.465, 10.485], [7.424, 3.353, 9.57], [4.502, 2.638, 5.904], [7.608, 0.792, 7.835], [0.862, 3.185, 7.832], [8.03, 2.126, 8.707], [6.592, 7.138, 11.123], [8.182, 3.547, 13.212], [9.197, 5.418, 10.842], [9.959, 5.845, 7.873], [2.048, 3.235, 6.732], [7.991, 6.364, 11.499], [10.395, 0.1, 8.269], [6.716, 7.192, 9.526], [1.39, 3.783, 9.259], [3.802, 5.15, 6.099], [4.435, 9.579, 9.982], [1.462, 8.487, 13.289], [8.996, 0.065, 7.406], [9.842, 0.54, 14.564], [4.107, 3.922, 13.825], [0.916, 9.347, 8.008], [9.731, 4.049, 13.259], [5.56, 0.773, 11.499], [6.268, 8.647, 11.691], [6.688, 1.162, 6.519], [3.331, 5.101, 10.425], [2.917, 7.122, 7.616], [7.244, 6.189, 18.545], [3.94, 10.302, 20.79], [1.497, 3.794, 20.22], [6.392, 1.888, 19.757], [6.896, 0.256, 24.643], [7.016, 3.179, 14.773], [9.234, 10.216, 19.834], [8.826, 6.032, 23.002], [4.6, 4.927, 19.805], [7.253, 0.549, 17.604], [10.09, 3.992, 22.261], [4.033, 9.639, 12.742], [0.306, 0.652, 18.563], [1.75, 7.836, 18.398], [9.988, 5.599, 19.654], [2.575, 1.984, 16.227], [5.337, 6.833, 20.135], [0.37, 2.373, 21.332], [5.424, 5.833, 23.512], [9.264, 7.614, 20.902], [5.742, 2.23, 21.702], [1.955, 5.684, 18.086], [3.737, 9.424, 23.47], [5.087, 3.31, 18.615], [0.008, 5.949, 21.658], [7.763, 7.611, 22.296], [4.0, 2.448, 20.316], [0.709, 1.0, 16.463], [5.078, 9.9, 18.529], [6.808, 4.834, 24.486], [2.731, 7.294, 11.637], [0.528, 7.533, 22.766], [5.656, 9.875, 23.452], [7.14, 10.34, 19.592], [6.809, 8.382, 20.416], [7.57, 2.699, 22.553], [6.431, 6.085, 21.705], [7.43, 5.822, 15.786], [4.001, 7.347, 21.37], [2.148, 2.496, 22.387], [1.189, 8.092, 20.25], [2.9, 0.567, 22.215], [6.222, 7.903, 23.622], [4.458, 1.674, 17.562], [8.868, 7.427, 18.947], [6.172, 1.465, 14.94], [6.542, 0.288, 21.835], [4.782, 4.119, 22.489], [7.811, 8.892, 18.016], [3.67, 6.564, 24.014], [3.122, 4.136, 21.374], [1.969, 1.939, 18.257], [3.352, 0.632, 19.129], [8.705, 9.29, 22.914], [10.049, 0.824, 22.357], [4.131, 7.673, 18.559], [9.061, 2.42, 24.592], [10.031, 2.42, 19.324], [1.997, 5.658, 21.98], [4.617, 1.31, 23.039], [0.453, 4.175, 18.621], [0.73, 3.611, 16.627], [8.338, 0.948, 23.473], [10.379, 7.746, 17.807], [10.42, 9.311, 21.599], [8.462, 4.075, 23.687], [6.572, 3.907, 17.393], [1.396, 0.712, 20.428], [5.139, 8.661, 16.599], [2.62, 7.691, 22.77], [1.615, 9.622, 22.518], [5.595, 0.217, 16.369], [2.861, 9.447, 14.304], [3.063, 3.207, 14.794], [3.889, 7.55, 14.553], [4.779, 8.678, 17.884], [8.711, 2.861, 15.821], [3.492, 3.965, 17.437], [1.672, 8.102, 11.996], [9.411, 10.31, 16.885], [10.11, 0.462, 15.892], [9.17, 4.854, 17.313], [2.934, 5.19, 17.237], [5.774, 6.794, 15.072], [7.38, 9.604, 15.7], [3.11, 7.169, 15.649], [3.363, 5.918, 16.161], [3.618, 0.246, 15.776], [1.879, 0.814, 14.165], [8.16, 9.374, 13.805], [1.996, 9.853, 18.287], [8.006, 9.905, 16.989]]}, "structure_after_r2SCAN": {"cell_angstrom": [10.5, 10.5, 30.0], "elements": "Si O O Si Si Si Si O O Si Si O Si O O O O O O Si O O Si O O O O Si O Si O Si O O O O O O Si O O O Si O Si O Si Si O Si O Si Si O O Si O O O O O O O Si O Si O O O O O O O O O O Hf O O O O O O Hf Hf O Hf Hf Hf Hf O Hf O O Hf Hf Hf O O O O O O Hf Hf O O O O O O O Hf O O Hf O O O O O Hf O Hf O O O O O O O Hf O Hf O Hf Hf O O O Hf O Hf Hf O O B O O B O B O B Hg O B O O O Hg O B", "tags": "1110011111001010100011011001101010001010101110000111001010011011011101011112112112111111121112112111212211211121221112212111221212211211211122111111111111111111111", "positions_angstrom": [[0.966, 1.348, 13.488], [3.692, 5.197, 13.097], [5.432, 6.35, 11.586], [3.596, 3.694, 6.748], [5.059, 10.08, 8.568], [8.212, 5.384, 17.354], [10.506, 4.243, 16.06], [0.574, 0.632, 12.121], [0.758, 2.933, 13.289], [3.836, 6.025, 11.714], [6.963, 6.134, 8.335], [6.933, 4.547, 8.626], [10.465, 9.867, 11.304], [4.485, 0.013, 5.357], [5.952, 4.53, 14.413], [4.47, 0.942, 7.872], [2.87, 8.278, 16.243], [0.477, 1.61, 8.015], [4.698, 9.013, 7.42], [1.615, 8.083, 7.207], [4.856, 2.83, 12.769], [10.069, 6.0, 9.522], [4.222, 6.594, 6.701], [10.406, 5.176, 12.029], [8.709, 3.982, 10.449], [10.227, 4.294, 7.357], [6.672, 10.283, 8.734], [5.26, 9.778, 11.444], [6.238, 3.108, 10.544], [5.058, 1.201, 6.354], [10.646, 5.03, 14.659], [3.952, 9.093, 5.956], [10.034, 10.422, 9.846], [4.401, 7.62, 5.42], [2.312, 8.982, 5.998], [0.42, 6.954, 7.134], [9.178, 9.273, 12.082], [8.428, 6.353, 7.633], [3.064, 3.773, 9.627], [5.656, 6.439, 7.443], [1.117, 8.721, 11.15], [4.059, 3.789, 8.295], [5.068, 2.299, 11.276], [3.631, 2.489, 10.492], [7.485, 3.386, 9.581], [4.502, 2.638, 5.904], [7.608, 0.792, 7.835], [0.862, 3.185, 7.832], [8.03, 2.126, 8.707], [6.743, 7.176, 11.1], [8.689, 3.694, 13.397], [9.319, 5.436, 10.85], [9.959, 5.845, 7.873], [2.048, 3.235, 6.732], [8.136, 6.408, 11.503], [10.395, 0.1, 8.269], [6.81, 7.217, 9.505], [1.39, 3.783, 9.259], [3.802, 5.15, 6.099], [4.502, 9.561, 10.0], [1.849, 8.652, 13.42], [8.996, 0.065, 7.406], [10.417, 0.783, 14.685], [4.528, 4.013, 13.817], [0.916, 9.347, 8.008], [10.229, 4.192, 13.299], [5.715, 0.822, 11.363], [6.488, 8.703, 11.626], [6.688, 1.162, 6.519], [3.363, 5.109, 10.47], [2.917, 7.122, 7.616], [7.928, 6.414, 18.574], [4.737, 10.506, 20.917], [2.253, 4.031, 20.339], [7.135, 2.089, 19.904], [7.692, 0.448, 24.774], [7.599, 3.49, 15.014], [9.978, 10.418, 19.963], [9.622, 6.224, 23.134], [5.382, 5.098, 19.959], [7.895, 0.767, 17.749], [10.886, 4.184, 22.392], [4.345, 9.698, 12.753], [1.007, 0.846, 18.67], [2.466, 8.027, 18.523], [10.671, 5.772, 19.78], [3.247, 2.158, 16.383], [6.115, 7.006, 20.256], [1.157, 2.571, 21.459], [6.22, 6.025, 23.643], [10.056, 7.818, 21.03], [6.53, 2.438, 21.847], [2.659, 5.891, 18.207], [4.533, 9.616, 23.602], [5.8, 3.476, 18.761], [0.802, 6.146, 21.776], [8.559, 7.803, 22.427], [4.74, 2.626, 20.45], [1.403, 1.18, 16.54], [5.746, 10.064, 18.613], [7.604, 5.026, 24.617], [2.917, 7.33, 11.734], [1.324, 7.725, 22.897], [6.452, 10.067, 23.583], [7.878, 10.54, 19.718], [7.613, 8.546, 20.506], [8.366, 2.891, 22.684], [7.229, 6.279, 21.824], [7.936, 5.774, 15.798], [4.819, 7.548, 21.514], [2.944, 2.688, 22.518], [1.992, 8.246, 20.397], [3.696, 0.759, 22.346], [7.018, 8.095, 23.754], [5.123, 1.848, 17.698], [9.55, 7.639, 19.092], [6.748, 1.774, 15.177], [7.338, 0.48, 21.966], [5.578, 4.311, 22.62], [8.524, 9.121, 18.138], [4.466, 6.756, 24.145], [3.897, 4.316, 21.513], [2.663, 2.142, 18.388], [4.056, 0.801, 19.269], [9.501, 9.482, 23.045], [10.845, 1.016, 22.489], [4.85, 7.831, 18.698], [9.857, 2.612, 24.723], [10.781, 2.616, 19.472], [2.793, 5.85, 22.111], [5.413, 1.502, 23.17], [1.167, 4.378, 18.743], [1.408, 3.832, 16.745], [9.134, 1.14, 23.604], [11.078, 7.998, 18.001], [11.214, 9.505, 21.745], [9.259, 4.267, 23.818], [7.306, 4.052, 17.54], [2.163, 0.899, 20.551], [5.804, 8.798, 16.692], [3.416, 7.883, 22.901], [2.411, 9.814, 22.65], [6.209, 0.397, 16.492], [3.296, 9.621, 14.372], [3.631, 3.435, 15.008], [4.469, 7.757, 14.635], [5.467, 8.829, 17.983], [9.394, 3.102, 15.95], [4.25, 4.21, 17.61], [1.947, 8.221, 12.123], [10.065, 10.586, 17.019], [10.749, 0.713, 15.996], [9.873, 5.162, 17.345], [3.677, 5.418, 17.389], [6.314, 6.859, 15.055], [8.021, 9.866, 15.85], [3.764, 7.389, 15.774], [4.111, 6.171, 16.328], [4.237, 0.432, 15.807], [2.403, 0.962, 14.081], [8.666, 9.578, 13.955], [2.693, 10.048, 18.407], [8.668, 10.163, 17.131]]}, "run_times": ["melt and quench of 2 cells with the learned potential PET-MAD, 64 runs (163 atoms): 2,008 to 6,392 s each on 4 vCPUs (AMD EPYC, Intel Xeon).", "r²SCAN relaxation, 120 runs (163 atoms): 135 to 1,587 s each on 16 vCPUs (AMD EPYC, Intel Xeon).", "HSE06 single point, 3 runs (163 atoms): 745 to 1,022 s each on 16 vCPUs (Intel Xeon)."]}